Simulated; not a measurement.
{"formula": "FeAs", "space_group": "Pnma", "property": "surface energy and work function", "of": {"face": "(1 0 0)", "termination": "half a plane of Fe, with As at 1.14 Å beneath it as cut"}, "method": {"name": "r²SCAN on a slab", "program": "dft", "known_error": "In our r²SCAN tests on four faces of Fe and Ni, work functions were 0.25 to 1.0 eV too low, and Fe's mean surface energy matched measurement; other magnets' are untested."}, "notes": ["Those differ slightly, which adds to the error of any difference between the runs, and can by itself fail a check.", "The slab was started in the crystal's magnetic order, and no other was tried at the face.", "The surface stress is rough: in our test on one face of a metal, it went from 0.8 to 1.9 N/m with the mesh and the thickness.", "The moments are sizes, for each element's outermost atoms, however deep those lie. Each is within a sphere whose radius is about 0.4 of its atom's shortest bond, so a change in that bond at the face changes the value by that alone.", "The cut leaves half of one plane on each side, and a face that ends in a whole plane can have very different values.", "The cut breaks 29.6 Fe–As (2.36 to 2.51 Å) and 9.9 Fe–Fe (2.82 Å) bonds per nm², for the two new faces together.", "The slab is bare and stoichiometric. A learned potential (PET-OMat) chose its cut and starting positions, from which r²SCAN relaxed it. A reconstruction may have been missed, and no other thickness was tried.", "The remaining notes are on the crystal's structure and ground state.", "r²SCAN can give a metal moments that are too large, or that the real one lacks, and can choose the wrong order."], "structure": {"cell": {"a": 5.531, "b": 3.336, "c": 6.076}, "sites": [["Fe", "4c", 0.0042, 0.25, 0.2044], ["As", "4c", 0.2065, 0.25, 0.5744]], "relaxed_in": "r²SCAN", "starting_structure": "a measured one from the Crystallography Open Database", "slab": {"atoms": 32, "thickness_A": 11.1, "surface_cell": {"a": 3.34, "b": 12.15, "gamma": 90.0}}}, "values": {"surface_energy_J_per_m2": 1.6, "work_function_eV": 4.27, "tensile_surface_stress_averaged_over_directions_N_per_m": 1.1, "outer_atoms_move_out_from_slab_middle_A": {"Fe": -0.09}, "moment_within_spheres_of_topmost_atoms_μB": {"Fe": 2.88}, "their_moment_within_spheres_in_the_crystal_μB": {"Fe": 2.02}}, "ground_state": {"method": "r²SCAN", "program": "dft", "energy_above_hull_meV_per_atom": 0, "magnetic_order": "antiferromagnetic"}, "notes_on_the_results": {"notes": ["Another cut of this face gives 1.66 J/m², as the mean of its two sides."]}, "run_times": {"this_property": ["The learned potential PET-OMat, first guess at the structure, which DFT may not use (8 atoms): 10 s on 4 vCPUs (AMD EPYC).", "The learned potential PET-OMat, screening and relaxations of candidate slabs, 3 runs (at most 96 atoms): from 27 s (1 face) to 3.5 min (13 faces) on 16 vCPUs (AMD EPYC), summing to 4.7 min.", "r²SCAN relaxation in a fixed cell (24 atoms, 55 k-points, spin-polarised, cell with vacuum, 5 steps): 7 s on one H100 GPU.", "r²SCAN relaxation in a fixed cell, 3 runs (spin-polarised, cell with vacuum): from 81 s (16 atoms, 66 k-points, 5 steps) to 11 min (32 atoms, 42 k-points, 12 steps) on 16 vCPUs (AMD EPYC), summing to 15 min.", "r²SCAN single point, 2 runs (spin-polarised): 6 s (16 atoms, 990 k-points) and 8 s (24 atoms, 119 k-points, cell with vacuum) on one H100 GPU.", "r²SCAN single point, 5 runs (spin-polarised): from 49 s (8 atoms, 1,836 k-points) to 4.6 min (32 atoms, 90 k-points, cell with vacuum) on 16 vCPUs (AMD EPYC), summing to 12 min.", "r²SCAN single point (8 atoms, 1,904 k-points, spin-polarised): 12 min on 4 vCPUs (AMD EPYC 9R45).", "Together these used 9.3 vCPU-hours and 22 s of an H100.", "These runs were for 4 cuts of its faces together."]}}